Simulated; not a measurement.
{"formula": "YCuSnSe3", "space_group": "P2_1/m", "property": "spin–orbit splittings at the band edges", "method": {"name": "r²SCAN with spin–orbit coupling", "program": "dft", "known_error": "In our tests on 11 semiconductors with no atom heavier than tellurium, r²SCAN's split-off energies were typically 5% under the measured ones (in Carrier and Wei, arXiv:cond-mat/0403409), while its gaps are usually too narrow, and its spin splittings have had only one test against measurement (Sakano et al., arXiv:1205.3005)."}, "notes": ["The bands, and so the gap, were made self-consistent with spin–orbit coupling, with no atom moved.", "The crystal has an inversion, which with time reversal keeps every level twofold, so no band's spins are split.", "Coordinates of k are in the reciprocal axes of the conventional cell.", "The remaining notes are on the crystal's structure and ground state.", "r²SCAN puts Cu's and Ag's filled d levels too high, so such a compound's gap is typically 0.6 to 1.1 eV too narrow, and can close."], "values": {"r²SCAN_gap_without_the_coupling_eV": 1.37, "r²SCAN_gap_with_the_coupling_eV": 1.33, "valence_top_at": "Γ", "conduction_bottom_at": "zone-boundary point k = (0.5, 0, 0)", "valence_split_off_energy_eV": 0.11, "valence_spin_splitting_meV": 0, "valence_spin_splitting_coefficient_α_eV_Å": 0, "conduction_spin_splitting_meV": 0, "conduction_spin_splitting_coefficient_α_eV_Å": 0}, "structure": {"cell": {"a": 4.146, "b": 10.649, "c": 6.991, "beta": 106.7}, "sites": [["Y", "2a", 0, 0, 0], ["Cu", "2e", 0.4377, 0.25, 0.9417], ["Sn", "2e", 0.6023, 0.25, 0.5153], ["Se", "2e", 0.0638, 0.25, 0.158], ["Se", "4f", 0.3651, 0.0658, 0.724]], "relaxed_in": "r²SCAN", "starting_structure": "a calculated one from the Alexandria database"}, "ground_state": {"method": "r²SCAN", "program": "dft", "energy_above_hull_meV_per_atom": 31, "magnetic_order": "none"}, "notes_on_the_results": {"notes": ["Without the coupling, the valence edge at Γ has three levels within 183 meV. With it, the second pair of levels there lies 104 meV lower than the first, and the third 217 meV lower. That fits one threefold level which the crystal field has split, with a split-off energy of 107 meV, though the levels' orbitals weren't examined.", "Without the coupling, the conduction edge isn't a threefold level that lies clear of the other bands, so it gets no split-off energy."]}, "run_times": {"this_property": ["r²SCAN+SOC single point with band energies (12 atoms, 40 k-points, with a search for the band edges over many further k-points): 20 s on 16 vCPUs (AMD EPYC)."]}}